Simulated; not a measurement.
{"formula": "ScMg2Zr", "space_group": "P4mm", "property": "optical response and colour of a metal", "method": {"name": "r²SCAN", "program": "dft", "known_error": "In our tests on 21 metals, its reflectance near 633 nm missed the measured one by 4 percentage points in the median, but by 19 to 28 in copper, TiN and AuAl₂, and in an earlier test by 38 in VN."}, "notes": ["The spectrum is that of independent particles, without local fields or spin–orbit coupling. The free electrons' damping isn't calculated, but taken as 0.1 eV. The transitions between bands are smeared by 0.1 eV, and their lifetimes, which would smooth peaks and dips, are left out.", "A reflectance is a flat surface's at normal incidence, and the colour is that of its mirror reflection in daylight. They and ε are means over polarisations. The film is free-standing and has that mean ε, and the sunlight is AM1.5G. The sphere is far smaller than the wavelength, and a value for a range is a mean over photon energy.", "The lowest plasmon is taken as the first energy at which ε₁ rises through zero with an ε₂ under 2, or under 5 if that zero is sharp. The strongest peak of energy loss can lie far higher. Over 8 eV ε₁ often grazes zero, so the plasmon can be many eV wide, and another zero could have counted. Its energy hasn't been tested against measurement."], "values": {"unscreened_plasma_energy_of_free_electrons_eV": 3.31, "least_unscreened_plasma_energy_over_polarisations_eV": 1.94, "polarisation_of_plasmon_and_onset": "across c", "lowest_plasmon_eV": 13.16, "interband_onset_eV": null, "reflectance_percent": {"450 nm": 63, "550 nm": 63, "633 nm": 61, "650 nm": 62}, "permittivity_at_633_nm": {"ε1": -5.1, "ε2": 26}, "interband_ε2": {"0.5 eV": 48, "0.75 eV": 48, "1 eV": 41, "1.25 eV": 46, "1.5 eV": 30, "2 eV": 25, "3 eV": 12, "5 eV": 3.2}, "plasmonic_quality_−ε1/ε2_at_633_nm": 0.2, "colour_CIELAB": {"L*": 83, "a*": -1, "b*": 1, "C*": 2}, "sunlight_absorbed_by_an_opaque_piece_percent": 37, "daylight_through_a_10_nm_film_percent": 19, "width_of_hyperbolic_range_eV": 0.0, "absorption_of_a_small_sphere_in_water_um2_per_um3": {"400 to 700 nm": 15, "700 to 1350 nm": 3.9}, "mean_interband_ε2_from_800_to_2500_nm": 43}, "structure": {"cell": {"a": 3.242, "c": 8.81}, "sites": [["Sc", "1a", 0, 0, 0], ["Mg", "1a", 0, 0, 0.4974], ["Mg", "1b", 0.5, 0.5, 0.7377], ["Zr", "1b", 0.5, 0.5, 0.2418]], "relaxed_in": "r²SCAN", "starting_structure": "a calculated one from the Alexandria database"}, "ground_state": {"method": "r²SCAN", "program": "dft", "energy_above_hull_meV_per_atom": 0, "magnetic_order": "none"}, "notes_on_the_results": {"notes": ["The free electrons' plasma energy is 3.31 eV (3.8 across c and 1.9 along c). The plasmon is given for light polarised across c, where the crystal conducts best. That polarisation's ε₁ first rises through zero at 0.61 eV, but with an ε₂ of 53 that is too damped to count as a plasmon. The lowest zero that is sharp, or has little loss, is the plasmon at 13.16 eV.", "Up to 8 eV, the mean ε₂ of the transitions between bands has local peaks of 53 at 0.6 eV and 49 at 1.2 eV. For light polarised across c, the ε₂ of the transitions between bands is already over 1 at 0.3 eV, the lowest energy that is looked at, so no onset is given. A clear window, in which it stays under 1 just above the plasmon, is looked for only where the plasmon lies under 5 eV.", "The absorption of a small sphere of it in water has no strong, clear peak between 0.5 and 5 eV, but rises to 161 μm² per μm³ by 5 eV. The sphere's plasmon needs ε₁ near −3.5 and a small ε₂.", "From 1.45 eV to 1.76 eV, ε₁ is negative for one polarisation and positive for another, and that is the widest of several such stretches. But to count as hyperbolic it has to be larger in size than ε₂ in both, and no such range is 0.05 eV wide. Within that stretch it comes nearest at 1.60 eV, where ε is −8.3 + 27i across c and 7.4 + 31i along c."]}, "run_times": {"this_property": ["r²SCAN single point with independent-particle optics (4 atoms, 845 k-points, 37 empty bands, k·p interpolation between the k-points): 2.5 min on 4 vCPUs (AMD EPYC)."]}}